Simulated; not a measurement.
{"formula": "MgPd4", "space_group": "I4/m", "property": "orbital make-up of the electronic states", "method": {"name": "r²SCAN, with Löwdin's projections of the states", "program": "our DFT code", "known_error": "In our tests on 61 crystals, our DFT code and VASP agreed within 0.05 eV on a centre and 1 point on a share nine times in ten, but another choice of orbitals often changes a share by 10 to 60% of itself, and typically moves a centre by 0.1 eV, or by 0.3 for an early metal's d and 0.7 for a metal's p."}, "notes": ["Our DFT code projects the states on free atoms' orbitals, made orthogonal by Löwdin's method, and our own script averages over energy, so counts and shares are approximate.", "A shell's centre is the mean energy of the middle 80% of its filled states, over all its element's atoms, and its marks are the means around their 10% and 90% points. Its count includes its share of the bonds, so a formally empty shell has one too.", "Energies are from the Fermi level, and states are counted down to −12 eV. A shell may have gaps between its marks, so its centre is a mean and needn't be a level. Weight in a distant band can pull a mark far out, and the centre too.", "Densities of states are of both spins, and are converged to about 5%, except beside narrow peaks and in dips. Those at the Fermi level are averaged over about 0.1 eV, so beside a steep edge they take in its tail.", "The rest of the states lies in shells that aren't named, such as most elements' outer s, or in no orbital, as between the atoms. Most metals' empty p shells aren't projected on, so their neighbours' counts and shares take in part of that weight."], "values": {"filled_shells": {"Pd 4d": {"electrons_per_atom": 9.4, "centre_eV": -2.42, "lower_mark_eV": -4.3, "upper_mark_eV": -0.6}}, "states_at_the_fermi_level_per_eV_per_atom": 0.99, "mean_states_per_eV_per_atom_in_ranges_from_the_fermi_level": {"−1.5 to 0 eV": 1.62, "−0.3 to 0 eV": 1.45, "0 to 0.3 eV": 0.4, "0 to 1.5 eV": 0.32}, "shares_at_the_fermi_level_percent": {"Pd 4d": 94, "the rest": 6}, "states_at_the_fermi_level_per_eV_per_atom_of_its_element": {"Pd 4d": 1.16}}, "structure": {"cell": {"a": 6.177, "c": 3.967}, "sites": [["Mg", "2a", 0, 0, 0], ["Pd", "8h", 0.1991, 0.3992, 0]], "relaxed_in": "r²SCAN", "starting_structure": "a calculated one, made by putting other elements into a structure from the Materials Project or the Crystallography Open Database and relaxing it with the learned potential PET-OMat"}, "ground_state": {"method": "r²SCAN", "program": "our DFT code", "energy_above_hull_meV_per_atom": 1, "magnetic_order": "none"}, "notes_on_the_results": {"notes": ["Within 1.5 eV of the Fermi level the density of states, per eV and atom and averaged over about 0.1 eV, is highest (2.12) at −0.95 eV. Within 1.5 eV of the Fermi level it is lowest (0.27) at +0.35 eV."]}, "run_times": {"this_property": ["Our DFT code, r²SCAN single point with density of states (5 atoms, 11×11×11 k-mesh, 20×20×20 k-mesh for the density of states): 18 s on 16 vCPUs (AMD EPYC)."]}}